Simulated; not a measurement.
{"formula": "Sr3U4N9", "space_group": "R3", "property": "band gap", "method": {"name": "HSE06, without phonons or spin–orbit coupling", "program": "dft", "known_error": "We have no test on such magnets, and in our tests on four magnetic dioxides of actinides HSE06 missed the measured gap by 0.3 eV on average."}, "notes": ["The least direct gap is taken within one spin.", "HSE06's band edges were sought on its k-mesh, at points where the ground state's bands lie at or near their edges, and where its own levels pointed to a narrower gap. So a place that symmetry doesn't fix is usually taken from those bands, and is only rough.", "Spin–orbit coupling, which is left out, splits a partly filled f shell, and may change this gap markedly.", "Coordinates of k are in the reciprocal axes of the conventional cell.", "The remaining notes are on the crystal's structure and ground state.", "A partly filled 5f shell has several states in r²SCAN, and a calculation can end in one that is up to 0.1 eV per atom above the lowest, with another gap and another ranking of the magnetic orders. An order of the 5f electrons can distort a crystal far more here than it really does: in our tests it strained a cubic one by 3.5%. In our tests against measurement, r²SCAN bound U₂N₃ too strongly, by 0.12 to 0.15 eV per atom, though it had UN's formation energy right.", "The ground state's moments on uranium are the spins alone, without the orbital moments that spin–orbit coupling brings. The real moments on uranium, and their order, may be quite different, or they may vanish.", "r²SCAN puts the filled 5f levels of uranium too high and the empty ones too low, so the real gap may be much wider than r²SCAN's.", "r²SCAN can choose the wrong magnetic order, or give one to a crystal that really has none."], "caution": "Some of these results are doubtful; see the notes after them.", "values": {"band_gap_eV": 1.12, "gap_type": "between opposite spins", "valence_top_at": "near k = (0.3, 0.3, 1.4)", "conduction_bottom_at": "Γ", "least_direct_gap_eV": 1.22, "least_direct_gap_at": "zone-boundary point k = (0.5, 0, 0.5)", "band_gap_with_spin_orbit_eV": null}, "structure": {"cell": {"a": 6.028, "c": 25.078}, "sites": [["Sr", "3a", 0, 0, 0], ["Sr", "3a", 0, 0, 0.1637], ["Sr", "3a", 0, 0, 0.5743], ["U", "3a", 0, 0, 0.2983], ["U", "3a", 0, 0, 0.4275], ["U", "3a", 0, 0, 0.7369], ["U", "3a", 0, 0, 0.8657], ["N", "9b", 0.03, 0.5715, 0.0265], ["N", "9b", 0.1121, 0.3349, 0.9159], ["N", "9b", 0.1244, 0.7744, 0.4749]], "relaxed_in": "r²SCAN", "starting_structure": "a calculated one from the Alexandria database"}, "ground_state": {"method": "r²SCAN", "program": "dft", "energy_above_hull_meV_per_atom": 53, "band_gap_eV": 0.41, "band_gap_with_spin_orbit_eV": 0.28, "magnetic_order": "ferrimagnetic", "kind_of_order_is_decided_in_this_method": false}, "notes_on_the_results": {"notes": ["The valence top is in the majority spin, and the conduction bottom in the other.", "The moments change markedly in HSE06: one on U is 0.92 μB and has turned over, against 0.67 μB in r²SCAN.", "HSE06 with spin–orbit coupling isn't set up here for magnets. The change that the coupling makes in r²SCAN would leave a gap of 0.99 eV, but what it does to this partly filled shell there needn't hold in HSE06.", "The remaining notes are on the crystal's structure and ground state.", "The crystal's relaxation began in space group R32 with 16 atoms in the primitive cell, and didn't keep that symmetry.", "The magnetic order is undecided, since the lowest states are too close to rank with confidence.", "Against the structure on which the magnetic orders were first compared, the lowest one's relaxation shifts atoms by up to 0.20 Å."]}, "run_times": {"this_property": ["HSE06 single point with band energies, 2 runs (16 atoms, 32 k-points, spin-polarised): 2.6 min (bands at 4 k-points) and 8.0 min (bands at 3 k-points) on 16 vCPUs.", "PBEsol+U single point, 2 runs (16 atoms, 16 k-points, spin-polarised): 32 s to 2.1 min each on 4 vCPUs (Intel Xeon).", "PBEsol+U search for the lowest filling of the orbitals (16 atoms, 16 k-points, spin-polarised, light settings): 2.8 min on 4 vCPUs (Intel Xeon).", "Together these used 3.2 vCPU-hours."]}}